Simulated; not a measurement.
{"formula": "Zr3NiRh2Ga3", "space_group": "P-62m", "property": "orbital make-up of the electronic states", "method": {"name": "r²SCAN, with Löwdin's projections of the states", "program": "our DFT code", "known_error": "In our tests on 61 crystals, our DFT code and VASP agreed within 0.05 eV on a centre and 1 point on a share nine times in ten, but another choice of orbitals often changes a share by 10 to 60% of itself, and typically moves a centre by 0.1 eV, or by 0.3 for an early metal's d and 0.7 for a metal's p."}, "notes": ["Our DFT code projects the states on free atoms' orbitals, made orthogonal by Löwdin's method, and our own script averages over energy, so counts and shares are approximate.", "A shell's centre is the mean energy of the middle 80% of its filled states, over all its element's atoms, and its marks are the means around their 10% and 90% points. Its count includes its share of the bonds, so a formally empty shell has one too.", "Energies are from the Fermi level, and states are counted down to −12 eV, or −17 for Zr 4d, Ga 4s and Ga 4p. A shell may have gaps between its marks, so its centre is a mean and needn't be a level. Weight in a distant band can pull a mark far out, and the centre too.", "Densities of states are of both spins, and are converged to about 5%, except beside narrow peaks and in dips. Those at the Fermi level are averaged over about 0.1 eV, so beside a steep edge they take in its tail.", "The rest of the states lies in shells that aren't named, such as most elements' outer s, or in no orbital, as between the atoms. Most metals' empty p shells aren't projected on, so their neighbours' counts and shares take in part of that weight."], "structure": {"cell": {"a": 7.093, "c": 3.403}, "sites": [["Zr", "3f", 0.399, 0, 0], ["Ni", "1a", 0, 0, 0], ["Rh", "2d", "1/3", "2/3", 0.5], ["Ga", "3g", 0.7456, 0, 0.5]], "relaxed_in": "r²SCAN", "starting_structure": "a calculated one from the Open Quantum Materials Database"}, "values": {"filled_shells": {"Zr 4d": {"electrons_per_atom": 2.9, "centre_eV": -2.52, "lower_mark_eV": -5.4, "upper_mark_eV": -0.4}, "Ni 3d": {"electrons_per_atom": 8.8, "centre_eV": -2.08, "lower_mark_eV": -3.2, "upper_mark_eV": -1.0}, "Rh 4d": {"electrons_per_atom": 8.3, "centre_eV": -3.07, "lower_mark_eV": -4.3, "upper_mark_eV": -1.6}, "Ga 4s": {"electrons_per_atom": 1.2, "centre_eV": -6.82, "lower_mark_eV": -8.9, "upper_mark_eV": -2.6}, "Ga 4p": {"electrons_per_atom": 2.4, "centre_eV": -2.89, "lower_mark_eV": -6.1, "upper_mark_eV": -0.5}}, "states_at_the_fermi_level_per_eV_per_atom": 0.49, "mean_states_per_eV_per_atom_in_ranges_from_the_fermi_level": {"−1.5 to 0 eV": 0.66, "−0.3 to 0 eV": 0.55, "0 to 0.3 eV": 0.43, "0 to 1.5 eV": 0.49}, "shares_at_the_fermi_level_percent": {"Zr 4d": 40, "Ga 4p": 26, "Rh 4d": 17, "Ni 3d": 9, "Ga 4s": 1, "the rest": 7}, "states_at_the_fermi_level_per_eV_per_atom_of_its_element": {"Zr 4d": 0.58, "Ni 3d": 0.41, "Rh 4d": 0.38, "Ga 4s": 0.02, "Ga 4p": 0.38}}, "ground_state": {"method": "r²SCAN", "program": "our DFT code", "energy_above_hull_meV_per_atom": 0, "magnetic_order": "none"}, "notes_on_the_results": {"notes": ["Within 1.5 eV of the Fermi level the density of states, per eV and atom and averaged over about 0.1 eV, is highest (0.96) at the upper end of that range. Within 1.5 eV of the Fermi level it is lowest (0.21) at +0.40 eV."]}, "run_times": {"this_property": ["Our DFT code, r²SCAN single point with density of states (9 atoms, 360 k-points, 2,299-point k-mesh for the density of states): 26 s on 16 vCPUs (AMD EPYC)."]}}